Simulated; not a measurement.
{"formula": "Ba3SrGe2O8", "space_group": "P-3m1", "property": "orbital make-up of the electronic states", "method": {"name": "r²SCAN, with Löwdin's projections of the states", "program": "our DFT code", "known_error": "In our tests on 61 crystals, our DFT code and VASP agreed within 0.05 eV on a centre and 1 point on a share nine times in ten, but another choice of orbitals often changes a share by 10 to 60% of itself, and typically moves a centre by 0.1 eV, or by 0.3 for an early metal's d and 0.7 for a metal's p."}, "notes": ["Our DFT code projects the states on free atoms' orbitals, made orthogonal by Löwdin's method, and our own script averages over energy, so counts and shares are approximate.", "A shell's centre is the mean energy of the middle 80% of its filled states, over all its element's atoms, and its marks are the means around their 10% and 90% points. Its count includes its share of the bonds, so a formally empty shell has one too.", "What a shell has below the lowest energy that is counted, as in the 2s bands of N, O and F, is left out, so its count can be short.", "Energies are from the valence-band top, and states are counted down to −12 eV, or −17 for Ba 5p and Ge 4s. A shell may have gaps between its marks, so its centre is a mean and needn't be a level. Weight in a distant band can pull a mark far out, and the centre too.", "The shares of the highest filled and the lowest empty state are means over any states that are degenerate with them. Those within 0.3 eV can differ, since a flatter band nearby can outweigh that state.", "The empty d shells of Ba and Sr are projected on for the shares, and not for the counts.", "The d shells of Ba and Sr are wide enough to take in part of the neighbours' states, so their weight in the filled states can be too high.", "These states are calculated without spin–orbit coupling, which would split Ba 5p.", "The remaining notes are on the crystal's structure and ground state.", "The gap in r²SCAN is typically 20 to 30% too narrow, by our tests."], "caution": "Some of these results are doubtful; see the notes after them.", "values": {"filled_shells": {"Ba 5p": {"electrons_per_atom": 5.9, "centre_eV": -10.59, "lower_mark_eV": -10.7, "upper_mark_eV": -10.2}, "Ge 4s": {"electrons_per_atom": 0.5, "centre_eV": -5.62, "lower_mark_eV": -8.3, "upper_mark_eV": -5.4}, "Ge 4p": {"electrons_per_atom": 1.0, "centre_eV": -2.89, "lower_mark_eV": -4.1, "upper_mark_eV": -2.2}, "O 2p": {"electrons_per_atom": 5.2, "centre_eV": -1.3, "lower_mark_eV": -3.8, "upper_mark_eV": -0.2}}, "shares_within_0.3_eV_of_the_valence_band_top_percent": {"O 2p": 95, "Ba 5d": 3, "the rest": 2}, "shares_within_0.3_eV_of_the_conduction_band_bottom_percent": {"O 2p": 8, "Ba 5d": 6, "Ge 4s": 4, "Ge 4p": 1, "Sr 4d": 1, "the rest": 80}, "shares_of_the_highest_filled_state_percent": {"O 2p": 96, "Ba 5d": 2, "the rest": 2}, "shares_of_the_lowest_empty_state_percent": {"O 2p": 6, "Ba 5d": 5, "Ge 4s": 4, "Ge 4p": 1, "Sr 4d": 1, "the rest": 84}}, "structure": {"cell": {"a": 5.999, "c": 7.609}, "sites": [["Ba", "1a", 0, 0, 0], ["Ba", "2d", "1/3", "2/3", 0.3351], ["Sr", "1b", 0, 0, 0.5], ["Ge", "2d", "1/3", "2/3", 0.794], ["O", "2d", "1/3", "2/3", 0.0207], ["O", "6i", 0.1771, 0.8229, 0.7026]], "relaxed_in": "r²SCAN", "starting_structure": "a calculated one from the Alexandria database"}, "ground_state": {"method": "r²SCAN", "program": "our DFT code", "energy_above_hull_meV_per_atom": 36, "magnetic_order": "none"}, "notes_on_the_results": {"notes": ["The highest energy at which Ba 5p holds most of the states is −10.42 eV, and the next band begins 4.50 eV above that.", "The rest of the states lies in shells that aren't named, such as most elements' outer s, or in no orbital, as between the atoms. At the conduction-band bottom it is so large that the named shells are a poor description. Most metals' empty p shells aren't projected on, so their neighbours' counts and shares take in part of that weight."]}, "run_times": {"this_property": ["Our DFT code, r²SCAN single point with density of states, 2 runs (14 atoms, 100 k-points, 968-point k-mesh for the density of states): 14 to 18 s each on 16 vCPUs (AMD EPYC).", "Of these, the runs added for the analysis of the shells (methods run: r²SCAN) used 3.7 vCPU-minutes.", "Of these, the runs added for the analysis of the band edges (methods run: r²SCAN) used 4.8 vCPU-minutes.", "A calculation may also rest on runs that weren't added for it."]}}